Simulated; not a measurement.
{"formula": "CuZn2GaSe4", "space_group": "R3m", "property": "band gap", "method": {"name": "HSE06, without phonons or spin–orbit coupling", "program": "dft", "known_error": "In our tests HSE06 closed several narrow gaps, of up to 0.3 eV, and an optical one of 0.75 eV. A zero can also be false where the real crystal has a lower symmetry."}, "notes": ["The calculation keeps the crystal's symmetry, so it could miss a gap that needs orbitals or charges to order, or atoms to pair.", "The remaining notes are on the crystal's structure and ground state.", "r²SCAN puts Cu's and Ag's filled d levels too high, so such a compound's gap is typically 0.6 to 1.1 eV too narrow, and can close."], "caution": "The crystal's structure or ground state is in some doubt; see the notes after the results.", "values": {"band_gap_eV": 0.0}, "structure": {"cell": {"a": 4.017, "c": 38.998}, "sites": [["Cu", "3a", 0, 0, 0], ["Zn", "3a", 0, 0, 0.2622], ["Zn", "3a", 0, 0, 0.5114], ["Ga", "3a", 0, 0, 0.7588], ["Se", "3a", 0, 0, 0.0683], ["Se", "3a", 0, 0, 0.3234], ["Se", "3a", 0, 0, 0.5723], ["Se", "3a", 0, 0, 0.8216]], "relaxed_in": "r²SCAN", "starting_structure": "a calculated one from the Alexandria database"}, "ground_state": {"method": "r²SCAN", "program": "dft", "energy_above_hull_meV_per_atom": 107, "band_gap_eV": 0.0, "magnetic_order": "none"}, "notes_on_the_results": {"notes": ["The valence and conduction bands overlap, by at least 0.45 eV.", "The remaining notes are on the crystal's structure and ground state.", "Another structure of this formula, one from the Materials Project in space group I-42m, lies 103 meV per atom below the crystal."]}, "run_times": {"this_property": ["HSE06 single point with band energies (8 atoms, 100 k-points, bands at 7 k-points): 2.3 min on 16 vCPUs (AMD EPYC).", "HSE06 single point (8 atoms, 100 k-points): 55 s on 16 vCPUs (AMD EPYC).", "Together these used 51 vCPU-minutes."]}}